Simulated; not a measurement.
{"formula": "Ce2Fe2O3S2", "space_group": "I4/mmm", "property": "magnetic ordering temperature, exchange couplings and magnons", "method": {"name": "r²SCAN linear response, with a classical Monte Carlo", "program": "The DFT code and UppASD 6.0.2", "known_error": "For each of ten metals of 3d elements in our tests, it gave too high an ordering temperature, by a factor of up to two, and for SrFeO₃ by four."}, "notes": ["These values belong to the calculated collinear order, which may well not be the real one, and another order would have others.", "The spins are turned slightly, with all the electrons free to relax, and the energy is mapped on E = −Σ J e·e over pairs of unit vectors, so a positive J favours parallel spins.", "The response is on a k-mesh of 405 points, with 192 empty bands and a smearing of 0.1 eV.", "The Curie–Weiss temperature is much rougher than an ordering temperature, and can have the wrong sign where couplings compete.", "An element's sites are numbered as they come in the structure.", "The remaining notes are on the crystal's structure and ground state.", "r²SCAN leaves the 4f electron of trivalent Ce at the Fermi level, which can make an insulator a metal. A partly filled 4f shell has several states in r²SCAN, and a calculation can end in one that is up to 0.1 eV per atom above the lowest.", "Without a U, r²SCAN can turn an insulating oxide or halide with moments into a metal.", "r²SCAN can give a metal moments that are too large, or that the real one lacks, and can choose the wrong order.", "r²SCAN puts the magnetic metals Cr, Fe and Co too low in energy beside many of their compounds, so this crystal's energy above the hull may be too high."], "caution": "Some of these results are doubtful; see the notes after them.", "values": {"curie_temperature_K": null}, "structure": {"cell": {"a": 3.996, "c": 17.335}, "sites": [["Ce", "4e", 0, 0, 0.1792], ["Fe", "4c", 0, 0.5, 0], ["O", "2a", 0, 0, 0], ["O", "4d", 0, 0.5, 0.25], ["S", "4e", 0, 0, 0.4042]], "relaxed_in": "r²SCAN", "starting_structure": "a calculated one from the Materials Project"}, "ground_state": {"method": "r²SCAN", "program": "dft", "energy_above_hull_meV_per_atom": 67, "magnetic_order": "ferrimagnetic"}, "notes_on_the_results": {"notes": ["Because of the f moments of Ce, none of the figures below is given as a value.", "An oxide or a halide without a gap is often a false metal, whose couplings can be far from the real crystal's.", "In this calculation it is a metal. Its spins are Fe 2.99 μB, with what they induce around them. The moments on Ce (0.77 μB), O1 (0.26 μB) and S (0.16 μB) count as induced, and not as spins. Spin–orbit coupling is left out, and the functional describes the f moments of Ce badly, so what follows may be far from the truth.", "The chief couplings in meV, each with the first atom's number of such neighbours: Fe–Fe +14.1 (4 at 2.83 Å), −17.5 (1 at 4.00 Å), +16.9 (2 at 4.00 Å), −12.6 (1 at 4.00 Å), −2.3 (4 at 5.65 Å), +1.0 (4 at 6.32 Å), +0.7 (4 at 6.32 Å), +0.24 (4 at 9.12 Å), +0.02 (4 at 9.12 Å).", "All of one atom's couplings add up to: Fe +58.2 meV. The model fades them out between 7 and 14 Å, and each sum is of the faded ones, though the chief couplings are given whole. Pairs that the crystal's symmetry relates have different couplings in this order, which no Heisenberg model on a rigid lattice would give. The couplings are therefore averaged, and then add up to: Fe +58.2 meV.", "Cooled in UppASD, the model ends in a spiral or canted state, 7.7 meV per spin below this order. That gain is 20.9% of the cooled state's energy. In that state the Fe–Fe pairs at 2.83 Å that are parallel in this order have a mean cosine of 0.00, and the Fe–Fe pairs at 4.00 Å that are parallel in this order have a mean cosine of 0.00. That is for the averaged couplings. With those that were calculated, a small turn lowers this order's energy markedly, so a canted state or another order may lie lower.", "In a classical Monte Carlo (UppASD) the cooled state orders at 121 K, against 285 K in mean field. That state isn't the collinear order that was calculated. Couplings from small turns may not hold so far from the calculated order, so they suggest only that turning some spins would lower it. In one direction its order has next to no stiffness, since its layers or chains are hardly coupled or since couplings cancel, and a lone layer or chain of such spins never quite orders. So the Monte Carlo's figure is only an estimate: the temperature at which the order spreads across the finite sample that was simulated, or across one of its layers. Whether and where the real crystal orders would depend on its anisotropy and on quantum fluctuations, which are left out. The Curie–Weiss temperature is +204 K.", "The remaining notes are on the crystal's structure and ground state.", "A distortion to a lower symmetry shifts atoms by up to 0.04 Å, which is averaged out in the structure that is given."]}, "run_times": {"this_property": ["r²SCAN single point (18 atoms, 60 k-points, spin-polarised, light settings): 16 s on 16 vCPUs (AMD EPYC).", "r²SCAN single point with exchange couplings (18 atoms, 405 k-points, spin-polarised): 93 min on 32 vCPUs (AMD EPYC).", "UppASD, classical Heisenberg Monte Carlo temperature scan with the model's ground state (4 spins and 316 couplings per cell, supercells of some thousands of spins): 81 s on 16 vCPUs (AMD EPYC).", "Together these used 50 vCPU-hours."]}}